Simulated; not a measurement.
{"formula": "YPd6Ge4", "space_group": "P-6m2", "property": "plasma frequency and Fermi velocity", "method": {"name": "r²SCAN", "program": "The DFT code and BoltzTraP2 26.3.1", "known_error": "In our tests on 28 metals, its plasma frequencies missed the measured ones by 13% in the median and were mostly too high, most of all in the magnets Fe and FeSn, at 1.7 and 2.6 times the measured."}, "notes": ["BoltzTraP2 interpolated the bands from 666 irreducible k-points. The sums over the Fermi surface are at 300 K, without spin–orbit coupling. The plasma frequency is Drude's, unscreened. All electrons are taken to have one mean free path λ, which isn't calculated. Correlations that make electrons heavier are left out."], "structure": {"cell": {"a": 7.319, "c": 3.872}, "sites": [["Y", "1a", 0, 0, 0], ["Pd", "3j", 0.5353, 0.4647, 0], ["Pd", "3k", 0.1984, 0.8016, 0.5], ["Ge", "1c", "1/3", "2/3", 0], ["Ge", "3k", 0.8109, 0.1891, 0.5]], "relaxed_in": "r²SCAN", "starting_structure": "a calculated one from the Alexandria database"}, "values": {"plasma_frequency_eV": 3.08, "rms_fermi_velocity_1e5_m_per_s": 4.02, "resistivity_times_mean_free_path_1e-16_ohm_m2": 24.1, "lowest_plasma_frequency_eV": 2.92, "highest_plasma_frequency_eV": 3.38, "resistivity_times_mean_free_path_along_best_axis_1e-16_ohm_m2": 18.1, "resistivity_times_mean_free_path_along_worst_axis_1e-16_ohm_m2": 28.9}, "ground_state": {"method": "r²SCAN", "program": "dft", "energy_above_hull_meV_per_atom": 0, "magnetic_order": "none"}, "notes_on_the_results": {"notes": ["The plasma frequency is 2.92 eV in the ab plane and 3.38 along c, with a root mean square of 3.08. On their own k-mesh, these sums have 0.37 states per eV and atom at the Fermi level.", "The resistivity times λ is 28.9 × 10⁻¹⁶ Ω m² in the ab plane and 18.1 along c, with a harmonic mean of 24.1."]}, "run_times": {"this_property": ["r²SCAN single point with band energies (11 atoms, 270 k-points, bands at 56 k-points): 34 s on 4 vCPUs (AMD EPYC).", "r²SCAN single point with band energies, 6 runs (11 atoms, 270 k-points): from 17 s (bands at 108 k-points) to 39 s (bands at 666 k-points) on 16 vCPUs (AMD EPYC), summing to 3.0 min.", "BoltzTraP2, band interpolation and Boltzmann transport, 4 runs (11 atoms, 6 bands): from 6 s (56 irreducible k-points) to 9 s (666 irreducible k-points) on 4 vCPUs (AMD EPYC), summing to 29 s.", "Together these used 52 vCPU-minutes."]}}